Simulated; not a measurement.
{"formula": "Pb7Bi4Se13", "space_group": "C2/m", "property": "refractive index and optical absorption", "method": {"name": "r²SCAN with spin–orbit coupling, by independent particles, with the shift that would give HSE06's gap without the coupling, and without excitons, local fields or phonons", "program": "dft", "known_error": "In our tests it missed 15 measured gaps of compounds of Tl, Pb or Bi by 0.4 eV on average, mostly too low, and eight refractive indices were 4% too high."}, "notes": ["Each transition is smeared by 0.1 eV, which limits how well an onset is placed.", "The remaining notes are on the crystal's structure and ground state.", "The ground state's band edges weren't searched for again with spin–orbit coupling, so its gap with that may be too wide. The ground state's two gaps alone don't show whether spin–orbit coupling has inverted the bands.", "Without spin–orbit coupling, the gap in r²SCAN+rVV10 of a compound of Pb, Bi or Po can be far wider than the real one, as it is in PbTe and Bi₂Te₃.", "With spin–orbit coupling a gap in r²SCAN+rVV10 is usually too narrow, unless the bands are inverted, so it needn't be nearer the real one than the gap without."], "structure": {"cell": {"a": 14.072, "b": 4.229, "c": 23.654, "beta": 96.79}, "sites": [["Pb", "2a", 0, 0, 0], ["Pb", "4i", 0.1472, 0, 0.5414], ["Pb", "4i", 0.2611, 0, 0.2844], ["Pb", "4i", 0.4799, 0, 0.163], ["Bi", "4i", 0.2571, 0, 0.9138], ["Bi", "4i", 0.4407, 0, 0.6234], ["Se", "2d", 0, 0.5, 0.5], ["Se", "4i", 0.0784, 0, 0.6518], ["Se", "4i", 0.1207, 0, 0.1178], ["Se", "4i", 0.1514, 0, 0.8071], ["Se", "4i", 0.2082, 0, 0.408], ["Se", "4i", 0.3672, 0, 0.0402], ["Se", "4i", 0.3834, 0, 0.7314]], "relaxed_in": "r²SCAN+rVV10", "starting_structure": "a calculated one from the Materials Project"}, "values": {"refractive_index_at_long_wavelengths": 4.56, "electronic_permittivity": 20.8, "refractive_index_at_589_nm": 4.94, "refractive_index_at_589_nm_by_polarisation": {"along b": 5.0, "at 32° from c": 4.77, "at 25° from a": 5.08}, "birefringence_at_long_wavelengths": 0.778, "birefringence_at_589_nm": 0.316, "abbe_number": null, "onset_of_direct_absorption_at_1_per_μm_eV": 0.62, "onset_above_band_gap_eV": 0.25, "onset_of_direct_absorption_at_10_per_μm_eV": 1.26, "direct_absorption_at_589_nm_per_μm": 48, "efficiency_of_an_ideal_solar_cell_0.5_μm_thick_by_direct_absorption_percent": 7.3}, "measured": ["The measured optical gap is 0.23 eV, at an unstated temperature, by diffuse reflectance, taken here to be of the form with space group C2/m (Olvera et al., Inorganic Chemistry, 2014).", "A measured optical gap includes the effect of vibrations, which usually narrow it, by as much as 1 eV in the widest gaps. The exciton's binding lowers it too, and only some calculations include that. It can lie above a calculated one where the gap is indirect or forbidden, or where it is read from a Tauc plot, which depends on the kind of transition that is assumed."], "ground_state": {"method": "r²SCAN+rVV10", "program": "dft", "energy_above_hull_meV_per_atom": 6, "magnetic_order": "none"}, "notes_on_the_results": {"notes": ["Every transition is moved up by 0.15 eV, which without the coupling would make the least direct gap 0.95 eV, as in HSE06. The coupling narrows r²SCAN's least direct gap by 0.59 eV, to 0.22 eV, which the shift makes 0.37 eV. It narrows r²SCAN's band gap by 0.58 eV, and the same change turns the 0.95 eV in HSE06 into 0.37 eV.", "Some polarisation reaches 1 per μm at 0.58 eV, and at 0.99 eV all of them do, a spread of 0.41 eV. The first polarisation lies at 7° from a and the last nearly perpendicular to the ab plane, 88° apart.", "Up to 7 eV, the mean ε₂, smoothed by 0.1 eV, has a peak of 27 at 2.5 eV.", "Light of 589 nm lies above the direct gap, so the index there is the real part of a complex one, which we haven't tested and which can change fast with the wavelength. The mean index doesn't rise from 656 nm to 486, where it is 4.96 and 4.23, so it has no Abbe number.", "Sunlight (AM1.5G) offers 67.4 mA/cm² above the band gap of 0.37 eV, of which a film 500 nm thick on a mirror, with no reflection at its front, absorbs 62.3. With only the radiative loss of a perfect absorber with that gap, a film's efficiency would be 7.3%.", "Without the coupling, by the same functional and shift, absorption would reach 1 per μm at 1.40 eV, which is 0.45 eV above its band gap of 0.95 eV; the spread between polarisations would be 0.29 eV; at 589 nm the absorption would be 27 per μm and the index 5.49; a film's efficiency would be 21.7%."]}, "run_times": {"this_property": ["r²SCAN single point (24 atoms, 20 k-points): 25 s on 4 vCPUs (AMD EPYC).", "r²SCAN single point (24 atoms, 80 k-points): 26 s on 16 vCPUs (AMD EPYC).", "r²SCAN single point with band energies, 3 runs (24 atoms, 40 k-points): from 14 s (bands at 11 k-points) to 45 s (bands at 98 k-points) on 16 vCPUs, summing to 77 s.", "HSE06 single point with band energies (24 atoms, 20 k-points, bands at 7 k-points): 2.7 min on 32 vCPUs (AMD EPYC).", "r²SCAN+SOC single point with band energies (24 atoms, 40 k-points, with a search for the band edges over many further k-points): 63 s on 16 vCPUs (AMD EPYC).", "r²SCAN+SOC ground state and band symmetries (24 atoms, 72 k-points): 9.8 min on 16 vCPUs (AMD EPYC).", "r²SCAN+SOC single point with independent-particle optics (24 atoms, 40 k-points, 320-point k-mesh for the optics, 612 bands): 19 min on 16 vCPUs (AMD EPYC).", "r²SCAN single point with independent-particle optics, 2 runs (24 atoms, 306 bands): 67 s (48 k-points, 24-point k-mesh for the optics, k·p interpolation between the k-points) and 3.4 min (40 k-points, 320-point k-mesh for the optics) on 16 vCPUs (AMD EPYC).", "Together these used 11 vCPU-hours."]}}